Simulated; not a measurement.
{"formula": "LiGaF4", "space_group": "Cmmm", "property": "relaxed structure and formation energy", "method": {"name": "r²SCAN", "program": "dft", "known_error": "On oxides and halides in our tests, it missed measured formation enthalpies by 0.07 eV per atom and volumes by 1% on average. Its competing phases and elements may have used any of our builds. Put on one zero, their energies agreed within 0.13 meV per atom in nine of ten, but about one magnetic run in fifty ended in another state."}, "notes": ["A learned potential took the relaxation's first steps, and DFT finished it. No distortion of lower symmetry was looked for, except any that an order of spins or orbitals brings, so the crystal may be unstable against one.", "The hull is built from a list of measured and predicted phases of these elements, in the same method. Most of those were relaxed by a learned potential and then loosely by DFT, which in a few left the potential's cell as it was.", "A label such as F1 counts that element's sites, in the structure's order.", "The formation energy is relative to bcc Li, α-Ga and F₂ molecules.", "The gap of a halide in r²SCAN is typically 25 to 35% too narrow, by our tests."], "caution": "Some of these results are doubtful; see the notes after them.", "values": {"formation_energy_eV_per_atom": -3.005, "energy_above_hull_meV_per_atom": 8, "cohesive_energy_eV_per_atom": 4.33, "band_gap_eV": 6.62, "gap_is_direct": true, "least_direct_gap_eV": 6.62, "density_g_per_cm3": 4.06, "volume_Å3_per_atom": 10.4, "magnetic_order": "none", "dimensions_of_bonding": 3, "is_polar": false, "nearest_neighbours_Å": {"Ga–F": 1.83, "Li–F": 1.98}, "neighbours": {"Li": "6 F (4 at 1.98 and 2 at 2.08 Å) [LiF₆ octahedron, angles 83 to 97°]", "Ga": "6 F (2 at 1.83 and 4 at 1.95 Å) [GaF₆ octahedron, angles 80 to 100°]", "F1": "1 Ga at 1.83 Å and 2 Li at 1.98 Å", "F2": "2 Ga at 1.95 Å and 1 Li at 2.08 Å"}, "shortest_distances_of_other_pairs_Å": {"Li–Li": 2.98, "Ga–Ga": 2.98, "Li–Ga": 3.48}, "lowest_mixture_of_other_formulas": [{"formula": "Li3GaF6", "space_group": "C2/c", "share_of_atoms": 0.556, "formation_energy_eV_per_atom": -3.096, "structure_is_from": "the Materials Project"}, {"formula": "GaF3", "space_group": "R-3c", "share_of_atoms": 0.444, "formation_energy_eV_per_atom": -2.903, "structure_is_from": "the Materials Project"}], "energy_above_that_mixture_meV_per_atom": 5}, "structure": {"cell": {"a": 6.279, "b": 6.667, "c": 2.981}, "sites": [["Li", "2a", 0, 0, 0], ["Ga", "2c", 0.5, 0, 0.5], ["F", "4h", 0.2085, 0, 0.5], ["F", "4i", 0, 0.3125, 0]], "relaxed_in": "r²SCAN", "before_relaxation": {"source": "a calculated one, made by putting other elements into a structure from the Materials Project or the Crystallography Open Database and relaxing it with the learned potential PET-OMat", "space_group": "Cmmm", "cell": {"a": 6.363, "b": 6.898, "c": 3.035}, "sites": [["Li", "2a", 0, 0, 0], ["Ga", "2c", 0.5, 0, 0.5], ["F", "4h", 0.2076, 0, 0.5], ["F", "4i", 0, 0.315, 0]]}}, "notes_on_the_results": {"notes": ["Through its 6 F, Li shares edges with 2 Li, and corners with 8 Ga. Through its 6 F, Ga shares edges with 2 Ga, and corners with 8 Li.", "The crystal lies 8 meV per atom above another structure of this formula, one built by analogy with a form of LiCuF₄, in space group P2_1/c. That structure has a formation energy of −3.013 eV per atom and 10.5 Å³ per atom, and is listed with 12 atoms in its primitive cell. On its own mesh of k-points, that structure's gap is 6.5 eV in r²SCAN.", "No moments survive from a start with parallel spins.", "The band gap is direct, at Γ."]}, "run_times": {"relaxation_and_ground_state": ["The learned potential PET-MAD, first guess at the structure, which DFT may not use (6 atoms): 22 s on 4 vCPUs (Intel Xeon).", "r²SCAN single point, 2 runs (6 atoms): 5 s (144 k-points, spin-polarised) and 6 s (576 k-points) on 4 vCPUs.", "r²SCAN relaxation (6 atoms, 144 k-points, 6 steps): 4 s on 4 vCPUs (Intel Xeon 6975P-C).", "r²SCAN single point with band energies, 2 runs (6 atoms, 144 k-points): 6 s (bands at 171 k-points) and 6 s (bands at 4 k-points) on 4 vCPUs (Intel Xeon).", "Together these used 3.3 vCPU-minutes."]}}